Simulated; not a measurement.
{"formula": "Cs2PtI4", "space_group": "I4/mmm", "property": "spin–orbit splittings at the band edges", "method": {"name": "r²SCAN with spin–orbit coupling", "program": "dft", "known_error": "In our tests on 11 semiconductors with no atom heavier than tellurium, r²SCAN's split-off energies were typically 5% under the measured ones (in Carrier and Wei, arXiv:cond-mat/0403409), while its gaps are usually too narrow, and its spin splittings have had only one test against measurement (Sakano et al., arXiv:1205.3005)."}, "notes": ["The bands, and so the gap, were made self-consistent with spin–orbit coupling, with no atom moved.", "The crystal has an inversion, which with time reversal keeps every level twofold, so no band's spins are split.", "Coordinates of k are in the reciprocal axes of the conventional cell.", "The remaining notes are on the crystal's structure and ground state.", "In our tests on compounds of Rh, Ir, Pd, Pt or Au with oxygen or a halogen, the gap in r²SCAN+rVV10 was typically 30 to 50% narrower than HSE06's, which may itself be too wide.", "With spin–orbit coupling a gap in r²SCAN+rVV10 is usually too narrow, so it needn't be nearer the real one than the gap without."], "structure": {"cell": {"a": 8.15, "c": 10.287}, "sites": [["Cs", "4d", 0, 0.5, 0.25], ["Pt", "2a", 0, 0, 0], ["I", "8h", 0.2283, 0.2283, 0]], "relaxed_in": "r²SCAN+rVV10", "starting_structure": "a calculated one from the Alexandria database"}, "values": {"r²SCAN_gap_without_the_coupling_eV": 1.75, "r²SCAN_gap_with_the_coupling_eV": 1.48, "valence_top_at": "zone-boundary point k = (0.5, 0.5, 0)", "conduction_bottom_at": "near k = (0.5, 0.5, 0.42)", "valence_spin_splitting_meV": 0, "valence_spin_splitting_coefficient_α_eV_Å": 0, "conduction_spin_splitting_meV": 0, "conduction_spin_splitting_coefficient_α_eV_Å": 0}, "ground_state": {"method": "r²SCAN+rVV10", "program": "dft", "energy_above_hull_meV_per_atom": 72, "magnetic_order": "none"}, "notes_on_the_results": {"notes": ["Without the coupling, neither edge is a threefold level that lies clear of the other bands, so no split-off energy is given."]}, "run_times": {"this_property": ["r²SCAN single point, 2 runs (7 atoms): 7 s (3×3×3 k-mesh) and 15 s (5×5×5 k-mesh) on 4 vCPUs (Intel Xeon).", "r²SCAN single point with band energies, 2 runs (7 atoms, 3×3×3 k-mesh): 11 s (bands at 8 k-points) and 12 s (bands at 31 k-points) on 4 vCPUs (Intel Xeon).", "r²SCAN+SOC single point with band energies (7 atoms, 3×3×3 k-mesh, with a search for the band edges over many further k-points): 6 s on 16 vCPUs (AMD EPYC).", "Together these used 4.6 vCPU-minutes."]}}